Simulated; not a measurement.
{"formula": "DyFe6Sn6", "space_group": "Cmcm", "property": "orbital make-up of the electronic states", "method": {"name": "r²SCAN, with Löwdin's projections of the states", "program": "our DFT code", "known_error": "In our tests on 61 crystals, our DFT code and VASP agreed within 0.05 eV on a centre and 1 point on a share nine times in ten, but another choice of orbitals often changes a share by 10 to 60% of itself, and typically moves a centre by 0.1 eV, or by 0.3 for an early metal's d and 0.7 for a metal's p."}, "notes": ["Our DFT code projects the states on free atoms' orbitals, made orthogonal by Löwdin's method, and our own script averages over energy, so counts and shares are approximate.", "A shell's centre is the mean energy of the middle 80% of its filled states, over all its element's atoms, and its marks are the means around their 10% and 90% points. Its count includes its share of the bonds, so a formally empty shell has one too.", "Energies are from the Fermi level, and states are counted down to −12 eV, or −17 for Dy 5d, Sn 5s and Sn 5p. A shell may have gaps between its marks, so its centre is a mean and needn't be a level. Weight in a distant band can pull a mark far out, and the centre too.", "Densities of states are of both spins, and are converged to about 5%, except beside narrow peaks and in dips. Those at the Fermi level are averaged over about 0.1 eV, so beside a steep edge they take in its tail.", "The rest of the states lies in shells that aren't named, such as most elements' outer s, or in no orbital, as between the atoms. Most metals' empty p shells aren't projected on, so their neighbours' counts and shares take in part of that weight.", "The d shell of Dy is wide enough to take in part of the neighbours' states, so its weight in the filled states and at the Fermi level can be too high.", "These states are calculated without spin–orbit coupling, which would split Sn 5p.", "The remaining notes are on the crystal's structure and ground state.", "Dy is calculated as trivalent, with its 4f electrons held in the core, so their moment and levels are left out. Its PAW file is pslibrary's, regenerated with an added f projector that was set by agreement with VASP.", "r²SCAN puts the magnetic metals Cr, Fe and Co too low in energy beside many of their compounds, so one that has been made can seem unstable, most of all where that element is among its competing phases. r²SCAN puts grey tin, the reference for Sn, about 0.1 eV per atom too far below white tin, the metal (against the real difference in Mehl et al., arXiv:2010.07168). So a metal's formation energy can be about 0.1 eV too high for each Sn atom, as our fit to measured intermetallics also finds, with a wide scatter. That changes its energy above the hull only where elemental Sn is a competing phase.", "r²SCAN can give a metal moments that are too large, or that the real one lacks, and can choose the wrong order."], "caution": "The crystal's structure or ground state is in some doubt; see the notes after the results.", "structure": {"cell": {"a": 8.962, "b": 18.699, "c": 5.419}, "sites": [["Dy", "4c", 0, 0.1282, 0.25], ["Fe", "8d", 0.25, 0.25, 0], ["Fe", "8e", 0.2467, 0, 0], ["Fe", "8g", 0.2469, 0.8751, 0.25], ["Sn", "4c", 0, 0.2954, 0.25], ["Sn", "4c", 0, 0.46, 0.25], ["Sn", "4c", 0, 0.7896, 0.25], ["Sn", "4c", 0, 0.9581, 0.25], ["Sn", "8g", 0.164, 0.6247, 0.25]], "relaxed_in": "r²SCAN", "starting_structure": "a calculated one from the Materials Project"}, "values": {"filled_shells": {"Dy 5d": {"electrons_per_atom": 2.6, "centre_eV": -2.94, "lower_mark_eV": -7.9, "upper_mark_eV": -0.6}, "Fe 3d": {"electrons_per_atom": 6.8, "centre_eV": -2.88, "lower_mark_eV": -4.6, "upper_mark_eV": -1.0}, "Sn 5s": {"electrons_per_atom": 1.4, "centre_eV": -8.1, "lower_mark_eV": -10.9, "upper_mark_eV": -3.4}, "Sn 5p": {"electrons_per_atom": 2.9, "centre_eV": -3.84, "lower_mark_eV": -8.0, "upper_mark_eV": -1.2}}, "states_at_the_fermi_level_per_eV_per_atom": 0.36, "mean_states_per_eV_per_atom_in_ranges_from_the_fermi_level": {"−1.5 to 0 eV": 0.65, "−0.3 to 0 eV": 0.29, "0 to 0.3 eV": 0.44, "0 to 1.5 eV": 0.82}, "shares_at_the_fermi_level_percent": {"Fe 3d": 60, "Sn 5p": 19, "Dy 5d": 11, "Sn 5s": 4, "the rest": 6}, "states_at_the_fermi_level_per_eV_per_atom_of_its_element": {"Dy 5d": 0.52, "Fe 3d": 0.47, "Sn 5s": 0.033, "Sn 5p": 0.15}}, "ground_state": {"method": "r²SCAN", "program": "our DFT code", "energy_above_hull_meV_per_atom": 67, "magnetic_order_without_4f_moments": "antiferromagnetic", "kind_of_order_is_decided_in_this_method": false}, "notes_on_the_results": {"notes": ["Within 1.5 eV of the Fermi level the density of states, per eV and atom and averaged over about 0.1 eV, is highest (1.36) at +1.15 eV. Within 1.5 eV of the Fermi level it is lowest (0.27) at −0.20 eV.", "The remaining notes are on the crystal's structure and ground state.", "The magnetic order is undecided, since the lowest states are too close to rank with confidence."]}, "run_times": {"this_property": ["Our DFT code, r²SCAN single point with density of states (52 atoms, 84 k-points, 384-point k-mesh for the density of states, spin-polarised): 9.8 min on 16 vCPUs (AMD EPYC)."]}}